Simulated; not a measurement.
{"formula": "La2Mo2Si2C", "space_group": "C2/m", "property": "electric field gradients and quadrupole couplings", "method": {"name": "r²SCAN", "program": "dft", "known_error": "In our tests on 74 crystals, 83 quadrupole couplings of various elements lay typically 10% from the measured ones, and within 25% four times in five, though small ones can be far off."}, "notes": ["The gradients are for atoms at rest. Vzz is the tensor's principal value of largest size. A coupling is the size of eQVzz/h, for the isotope's tabulated quadrupole moment Q (Stone, IAEA, INDC(NDS)-0833, 2021)."], "caution": "Some of these results are doubtful; see the notes after them.", "structure": {"cell": {"a": 11.389, "b": 3.985, "c": 7.515, "beta": 126.71}, "sites": [["La", "4i", 0.4224, 0, 0.6966], ["Mo", "4i", 0.2035, 0, 0.0765], ["Si", "4i", 0.1378, 0, 0.6854], ["C", "2a", 0, 0, 0]], "relaxed_in": "r²SCAN", "starting_structure": "a calculated one from the Open Quantum Materials Database"}, "values": {"sites": {"La": {"Vzz_1e21_V_per_m2": -2.44, "asymmetry": 0.83, "Vzz_axis": "at 48° to its shortest bond (to C)", "isotope": "139La", "quadrupole_coupling_size_MHz": 12.2, "highest_NQR_line_MHz": 2.41}, "Mo": {"Vzz_1e21_V_per_m2": 8.05, "asymmetry": 0.87, "isotope": "95Mo", "quadrupole_coupling_size_MHz": 4.28, "highest_NQR_line_MHz": 1.16}, "Si": {"Vzz_1e21_V_per_m2": 3.39, "asymmetry": 0.1}, "C": {"Vzz_1e21_V_per_m2": -2.96, "asymmetry": 0.55}}}, "ground_state": {"method": "r²SCAN", "program": "dft", "energy_above_hull_meV_per_atom": 0, "magnetic_order": "none"}, "notes_on_the_results": {"notes": ["At Mo, Si and C, a coarser mesh of k-points may change the gradient by up to a quarter, or by 0.04 × 10²¹ V/m² where it is small.", "Where the asymmetry is near 1, Vzz's sign and axis say little."]}, "run_times": {"this_property": ["r²SCAN single point with electric field gradients, 2 runs (7 atoms): 8 s (1,536 k-points) and 15 s (3,267 k-points) on 16 vCPUs (AMD EPYC)."]}}